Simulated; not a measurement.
{"series": "on bare Au(111): a precursor of Mo dissociates at its bond to Cl", "what_changes": "the rest of the precursor", "about": "These values are gathered from the members' own records, and the series may have further members that aren't given here. A pair of members is compared in the methods that have both. The methods disagree on it if two put it in opposite orders, each by more than any stated margin, and it's otherwise too close to tell if one is within that margin. Signs are counted likewise. A percentage is null where the mean size is within the margin. Agreement between methods doesn't show that they're right.", "quantities": [{"quantity": "the adsorption energy, in eV", "methods_and_checks": ["Plane-wave PAW DFT on slabs in the DFT code, with no zero-point terms. A learned potential proposed the structures, r²SCAN+rVV10 converged them, and any other method is a single point on those. This sort of step missed our check against measurements. Against 10 barriers from the gas to the dissociation of H₂, CH₄ and NH₃ on elemental metals, derived from experiments, r²SCAN+rVV10 was off by 0.34 eV on average (55% of their mean size), and too low in 9. Of 24 differences over 0.3 eV between those cases, r²SCAN+rVV10 had the right sign in 24, and was off by 0.26 eV (35%) on average. Most of the references are for a rigid face, where ours relaxes. That of H₂ on Ru is on the way in from the gas, where ours is a later saddle. No precursor was checked. RPBE has no dispersion term, so can put a state that dispersion binds, as it does a large adsorbed molecule, far too high. The methods' agreement is therefore also counted without it."], "members": [{"member": "MoCl₅", "r²SCAN+rVV10": -1.91, "rev-vdW-DF2": -1.08, "RPBE": 0.75}, {"member": "MoO₂Cl₂", "note": "Its own record lists a doubt. Its path starts with one bond already parted, for which no saddle was located.", "r²SCAN+rVV10": -0.65, "rev-vdW-DF2": -0.42, "RPBE": 0.44}], "agreement": {"margin": 0.03, "all methods but RPBE": {"on_each_member's_sign": {"agree": 2, "disagree": 0}, "on_each_pair's_order": {"agree": 1, "disagree": 0}}, "all methods": {"on_each_member's_sign": {"agree": 0, "disagree": 2}, "on_each_pair's_order": {"agree": 0, "disagree": 1}}, "rev-vdW-DF2 against r²SCAN+rVV10": {"on_each_member's_sign": {"agree": 2, "disagree": 0}, "on_each_pair's_order": {"agree": 1, "disagree": 0}, "mean_difference": 0.53, "mean_absolute_difference_as_percent_of_the_mean_size": 41.4, "mean_absolute_difference_in_changes_between_members_as_percent_of_their_mean_size": 47.6}, "RPBE against r²SCAN+rVV10": {"on_each_member's_sign": {"agree": 0, "disagree": 2}, "on_each_pair's_order": {"agree": 0, "disagree": 1}, "mean_difference": 1.88, "mean_absolute_difference_as_percent_of_the_mean_size": 146.5, "mean_absolute_difference_in_changes_between_members_as_percent_of_their_mean_size": 124.6}}}, {"quantity": "the reaction energy, in eV", "methods_and_checks": ["Plane-wave PAW DFT on slabs in the DFT code, with no zero-point terms. A learned potential proposed the structures, r²SCAN+rVV10 converged them, and any other method is a single point on those. This sort of step missed our check against measurements. Against 10 barriers from the gas to the dissociation of H₂, CH₄ and NH₃ on elemental metals, derived from experiments, r²SCAN+rVV10 was off by 0.34 eV on average (55% of their mean size), and too low in 9. Of 24 differences over 0.3 eV between those cases, r²SCAN+rVV10 had the right sign in 24, and was off by 0.26 eV (35%) on average. Most of the references are for a rigid face, where ours relaxes. That of H₂ on Ru is on the way in from the gas, where ours is a later saddle. No precursor was checked. RPBE has no dispersion term, so can put a state that dispersion binds, as it does a large adsorbed molecule, far too high. The methods' agreement is therefore also counted without it."], "members": [{"member": "MoCl₅", "r²SCAN+rVV10": -1.68, "rev-vdW-DF2": -0.82, "RPBE": 1.05}, {"member": "MoO₂Cl₂", "note": "Its own record lists a doubt.", "r²SCAN+rVV10": -0.5, "rev-vdW-DF2": -0.09, "RPBE": 1.22}], "agreement": {"margin": 0.03, "all methods but RPBE": {"on_each_member's_sign": {"agree": 2, "disagree": 0}, "on_each_pair's_order": {"agree": 1, "disagree": 0}}, "all methods": {"on_each_member's_sign": {"agree": 0, "disagree": 2}, "on_each_pair's_order": {"agree": 1, "disagree": 0}}, "rev-vdW-DF2 against r²SCAN+rVV10": {"on_each_member's_sign": {"agree": 2, "disagree": 0}, "on_each_pair's_order": {"agree": 1, "disagree": 0}, "mean_difference": 0.635, "mean_absolute_difference_as_percent_of_the_mean_size": 58.3, "mean_absolute_difference_in_changes_between_members_as_percent_of_their_mean_size": 38.1}, "RPBE against r²SCAN+rVV10": {"on_each_member's_sign": {"agree": 0, "disagree": 2}, "on_each_pair's_order": {"agree": 1, "disagree": 0}, "mean_difference": 2.23, "mean_absolute_difference_as_percent_of_the_mean_size": 204.1, "mean_absolute_difference_in_changes_between_members_as_percent_of_their_mean_size": 85.6}}}]}